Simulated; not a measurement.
{"formula": "Y2Ni3AlSi4", "space_group": "P-4m2", "property": "electric field gradients and quadrupole couplings", "method": {"name": "r²SCAN", "program": "our DFT code", "known_error": "In our tests on 74 crystals, 83 quadrupole couplings of various elements lay typically 10% from the measured ones, and within 25% four times in five, though small ones can be far off."}, "notes": ["The gradients are for atoms at rest. Vzz is the tensor's principal value of largest size. A coupling is the size of eQVzz/h, for the isotope's tabulated quadrupole moment Q (Stone, IAEA, INDC(NDS)-0833, 2021). A site's number counts its element's sites in the structure's order."], "caution": "Some of these results are doubtful; see the notes after them.", "values": {"sites": {"Y": {"Vzz_1e21_V_per_m2": 4.53, "asymmetry": 0.12}, "Ni1": {"Vzz_1e21_V_per_m2": -0.82, "asymmetry": 0.0, "isotope": "61Ni", "quadrupole_coupling_size_MHz": 3.21, "highest_NQR_line_MHz": 1.6}, "Ni2": {"Vzz_1e21_V_per_m2": -0.48, "asymmetry": 0.85, "isotope": "61Ni", "quadrupole_coupling_size_MHz": 1.89, "highest_NQR_line_MHz": 1.06}, "Al": {"Vzz_1e21_V_per_m2": -1.03, "asymmetry": 0.0, "Vzz_axis": "along c", "isotope": "27Al", "quadrupole_coupling_size_MHz": 3.64, "highest_NQR_line_MHz": 1.09}, "Si1": {"Vzz_1e21_V_per_m2": -3.3, "asymmetry": 0.0}, "Si2": {"Vzz_1e21_V_per_m2": -3.45, "asymmetry": 0.0}, "Si3": {"Vzz_1e21_V_per_m2": -0.65, "asymmetry": 0.01}}}, "structure": {"cell": {"a": 3.918, "c": 9.936}, "sites": [["Y", "2g", 0, 0.5, 0.261], ["Ni", "1a", 0, 0, 0], ["Ni", "2g", 0, 0.5, 0.6211], ["Al", "1b", 0.5, 0.5, 0], ["Si", "1c", 0.5, 0.5, 0.5], ["Si", "1d", 0, 0, 0.5], ["Si", "2g", 0, 0.5, 0.8506]], "relaxed_in": "r²SCAN", "starting_structure": "a calculated one from the Alexandria database"}, "ground_state": {"method": "r²SCAN", "program": "our DFT code", "energy_above_hull_meV_per_atom": 14, "magnetic_order": "none"}, "notes_on_the_results": {"notes": ["By Löwdin's projections, Al's p orbital along the axis of Vzz holds 0.79 electrons, and the two across it 0.78 each on average. These counts move charge from anions to cations, so they compare only between sites with like neighbours, and to about 0.03 electron. In our tests an imbalance of under 0.2 electron followed the gradient poorly.", "The gradient at Ni1 and Ni2 is less sure than the known error says. In our repeats of gradients over 0.3 × 10²¹ V/m² that passed our other checks, our DFT code's and VASP's sizes differed by over a quarter at 17 of 48 sites of Ni and 12 of 44 of Ir, against 4% of all others.", "At Y, Ni1, Ni2, Si1, Si2 and Si3, a coarser mesh of k-points may change the gradient by up to a quarter, or by 0.04 × 10²¹ V/m² where it is small.", "Where the asymmetry is near 1, Vzz's sign and axis say little."]}, "run_times": {"this_property": ["Our DFT code, r²SCAN single point with electric field gradients (10 atoms, 2,700 k-points): 22 s on 16 vCPUs (AMD EPYC).", "Our DFT code, r²SCAN single point with electric field gradients (10 atoms, 1,280 k-points): 39 s on 4 vCPUs (AMD EPYC).", "Our DFT code, r²SCAN single point (10 atoms, 588 k-points): 18 s on 4 vCPUs (AMD EPYC).", "Together these used 9.7 vCPU-minutes."]}}